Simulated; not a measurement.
{"formula": "Ag2Te3", "space_group": "Immm", "property": "plasma frequency and Fermi velocity", "method": {"name": "r²SCAN+rVV10", "program": "The DFT code and BoltzTraP2 26.3.1", "known_error": "In our tests on 28 metals, its plasma frequencies missed the measured ones by 13% in the median and were mostly too high, most of all in the magnets Fe and FeSn, at 1.7 and 2.6 times the measured."}, "notes": ["BoltzTraP2 interpolated the bands from 4780 irreducible k-points. The sums over the Fermi surface are at 300 K, without spin–orbit coupling. The plasma frequency is Drude's, unscreened. All electrons are taken to have one mean free path λ, which isn't calculated. Correlations that make electrons heavier are left out."], "structure": {"cell": {"a": 3.206, "b": 8.689, "c": 10.132}, "sites": [["Ag", "4g", 0, 0.2742, 0], ["Te", "2b", 0, 0.5, 0.5], ["Te", "4j", 0.5, 0, 0.3083]], "relaxed_in": "r²SCAN+rVV10", "starting_structure": "a calculated one from the Alexandria database"}, "values": {"plasma_frequency_eV": 6.17, "rms_fermi_velocity_1e5_m_per_s": 12.6, "resistivity_times_mean_free_path_1e-16_ohm_m2": 16.9, "lowest_plasma_frequency_eV": 0.96, "highest_plasma_frequency_eV": 8.42, "resistivity_times_mean_free_path_along_best_axis_1e-16_ohm_m2": 9.92, "resistivity_times_mean_free_path_along_worst_axis_1e-16_ohm_m2": 597}, "ground_state": {"method": "r²SCAN+rVV10", "program": "dft", "energy_above_hull_meV_per_atom": 97, "magnetic_order": "none"}, "notes_on_the_results": {"notes": ["The plasma frequency is 8.42 eV along a, 6.51 along c and 0.96 along b, with a root mean square of 6.17. On their own k-mesh, these sums have 0.26 states per eV and atom at the Fermi level.", "The resistivity times λ is 9.92 × 10⁻¹⁶ Ω m² along a, 13.3 along c and 597 along b, with a harmonic mean of 16.9."]}, "run_times": {"this_property": ["r²SCAN+rVV10 single point with band energies (5 atoms, 288 k-points, bands at 102 k-points): 16 s on 4 vCPUs (AMD EPYC).", "r²SCAN+rVV10 single point with band energies, 10 runs (5 atoms, 288 k-points): from 7 s (bands at 244 k-points) to 22 s (bands at 1,701 k-points) on 16 vCPUs (AMD EPYC), summing to 2.3 min.", "BoltzTraP2, band interpolation and Boltzmann transport, 4 runs (5 atoms, 4 bands): from 12 s (102 irreducible k-points) to 34 s (1,701 irreducible k-points) on 4 vCPUs (AMD EPYC), summing to 74 s.", "BoltzTraP2, band interpolation and Boltzmann transport (5 atoms, 4 bands, 4,780 irreducible k-points): 1.8 min on 32 vCPUs (AMD EPYC).", "Together these used 1.7 vCPU-hours."]}}